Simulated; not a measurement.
{"formula": "PdPtF5", "space_group": "C2/c", "property": "orbital make-up of the electronic states", "method": {"name": "r²SCAN, with Löwdin's projections of the states", "program": "our DFT code", "known_error": "In our tests on 61 crystals, our DFT code and VASP agreed within 0.05 eV on a centre and 1 point on a share nine times in ten, but another choice of orbitals often changes a share by 10 to 60% of itself, and typically moves a centre by 0.1 eV, or by 0.3 for an early metal's d and 0.7 for a metal's p."}, "notes": ["Our DFT code projects the states on free atoms' orbitals, made orthogonal by Löwdin's method, and our own script averages over energy, so counts and shares are approximate.", "A shell's centre is the mean energy of the middle 80% of its filled states, over all its element's atoms, and its marks are the means around their 10% and 90% points. Its count includes its share of the bonds, so a formally empty shell has one too.", "What a shell has below the lowest energy that is counted, as in the 2s bands of N, O and F, is left out, so its count can be short.", "Energies are from the Fermi level, and states are counted down to −12 eV. A shell may have gaps between its marks, so its centre is a mean and needn't be a level. Weight in a distant band can pull a mark far out, and the centre too.", "Densities of states are of both spins, and are converged to about 5%, except beside narrow peaks and in dips. Those at the Fermi level are averaged over about 0.1 eV, so beside a steep edge they take in its tail.", "The rest of the states lies in shells that aren't named, such as most elements' outer s, or in no orbital, as between the atoms. Most metals' empty p shells aren't projected on, so their neighbours' counts and shares take in part of that weight.", "These states are calculated without spin–orbit coupling, which would split Pt 5d.", "The remaining notes are on the crystal's structure and ground state.", "A non-collinear magnetic order, of which none was calculated, may be lower.", "Without a U, r²SCAN can turn an insulating oxide or halide with moments into a metal.", "r²SCAN can give a metal moments that are too large, or that the real one lacks, and can choose the wrong order."], "values": {"filled_shells": {"Pd 4d": {"electrons_per_atom": 8.1, "centre_eV": -2.74, "lower_mark_eV": -6.3, "upper_mark_eV": -1.0}, "Pt 5d": {"electrons_per_atom": 7.9, "centre_eV": -3.29, "lower_mark_eV": -7.0, "upper_mark_eV": -0.9}, "F 2p": {"electrons_per_atom": 5.5, "centre_eV": -4.7, "lower_mark_eV": -7.0, "upper_mark_eV": -2.0}}, "states_at_the_fermi_level_per_eV_per_atom": 0.12, "mean_states_per_eV_per_atom_in_ranges_from_the_fermi_level": {"−1.5 to 0 eV": 0.64, "−0.3 to 0 eV": 0.13, "0 to 0.3 eV": 0.13, "0 to 1.5 eV": 0.24}, "shares_at_the_fermi_level_percent": {"Pt 5d": 36, "Pd 4d": 31, "F 2p": 27, "the rest": 7}, "states_at_the_fermi_level_per_eV_per_atom_of_its_element": {"Pd 4d": 0.26, "Pt 5d": 0.3, "F 2p": 0.045}}, "structure": {"cell": {"a": 7.783, "b": 11.347, "c": 5.342, "beta": 109.68}, "sites": [["Pd", "4c", 0.25, 0.25, 0], ["Pt", "4e", 0, 0.0238, 0.25], ["F", "4e", 0, 0.7034, 0.25], ["F", "8f", 0.1803, 0.1486, 0.3019], ["F", "8f", 0.2052, 0.0871, 0.8084]], "relaxed_in": "r²SCAN", "starting_structure": "a calculated one from the Alexandria database"}, "ground_state": {"method": "r²SCAN", "program": "our DFT code", "energy_above_hull_meV_per_atom": 107, "magnetic_order": "antiferromagnetic"}, "notes_on_the_results": {"notes": ["Within 1.5 eV of the Fermi level the density of states, per eV and atom and averaged over about 0.1 eV, is highest (1.40) at −1.05 eV. It stays above half of that from −2.28 to −0.88 eV, which reaches beyond those 1.5 eV. Within 1.5 eV of the Fermi level it is lowest (0.11) at −0.10 eV."]}, "run_times": {"this_property": ["Our DFT code, r²SCAN single point with density of states (28 atoms, 105 k-points, 702-point k-mesh for the density of states, spin-polarised): 8.4 min on 16 vCPUs (AMD EPYC)."]}}